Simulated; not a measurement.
{"formula": "MgGaO(BO3)", "space_group": "Pnma", "property": "lattice thermal conductivity", "of": {"temperature_K": 300}, "method": {"name": "the phonons' Boltzmann equation with three-phonon, four-phonon and isotope scattering, and wave-like tunnelling between branches, on forces from r²SCAN", "program": "The DFT code, phono3py 4.13 and FourPhonon 1.3, with our own scripts for the force constants", "known_error": "In our test of r²SCAN near 300 K on 44 crystals that are bonded in three dimensions, it lay typically 13% above single crystals' measured values and 50% above polycrystals', and one in ten was off by a factor of 2."}, "notes": ["The crystal is taken as perfectly ordered, and any mixing of its elements on one kind of site, as in a solid solution, would usually lower the conductivity, and greatly if their masses differ widely.", "The conductivity is a mean over directions, for the perfect lattice as it is at 0 K, whether or not that survives to this temperature.", "The force constants were fitted to the forces in 50 randomly displaced supercells, with Born charges found by perturbation theory with r²SCAN.", "The strongest bonds set the cubic forces' share, which says little of a loosely held atom.", "The carriers' medians are weighted by the heat that each mode carries, and that of the free path needn't be the product of the other two. These medians follow whichever modes still carry the heat, so more scattering can raise them.", "Branches are counted from the lowest at each wavevector.", "The phonons' mesh has 325 wavevectors, and a listed mode's share of the heat is that of all its equivalent wavevectors together. The modes nearest Γ also stand for the longer waves that the mesh misses, so their shares, and those of the lowest frequencies, depend on the mesh.", "Tunnelling between branches is in the conductivity, and is left out of the shares of the heat and of the medians.", "An element's sites are numbered in the order in which the structure lists them.", "Wavevectors q are in the reciprocal axes of the conventional cell.", "The remaining notes are on the crystal's structure and ground state.", "The gap in r²SCAN is typically 20 to 30% too narrow, by our tests."], "structure": {"cell": {"a": 9.219, "b": 3.061, "c": 9.305}, "sites": [["Mg", "4c", 0.1035, 0.25, 0.1851], ["Ga", "4c", 0.1155, 0.25, 0.5677], ["B", "4c", 0.1657, 0.25, 0.8703], ["O", "4c", 0.008, 0.25, 0.3849], ["O", "4c", 0.0214, 0.25, 0.8706], ["O", "4c", 0.244, 0.25, -0.0002], ["O", "4c", 0.2419, 0.25, 0.7401]], "relaxed_in": "r²SCAN", "starting_structure": "a calculated one from the Materials Project"}, "values": {"conductivity_W_per_m_K": 8.0, "conductivity_by_axis_W_per_m_K": {"a": 6.3, "b": 10, "c": 7.3}, "isotopically_pure_conductivity_W_per_m_K": 8.2, "conductivity_in_100_nm_grains_W_per_m_K": 5.2, "conductivity_by_axis_within_one_100_nm_grain_W_per_m_K": {"a": 3.9, "b": 7.6, "c": 4.3}, "frequency_below_which_heat_is_carried_in_100_nm_grains_cm-1": {"50%": 114, "90%": 296}, "percent_of_heat_by_the_lowest_three_branches_in_100_nm_grains": 48, "lattice_thermal_diffusivity_mm2_per_s": 2.8, "isochoric_heat_capacity_MJ_per_m3_K": 2.87, "heat_carriers": {"median_free_path_nm": 36, "median_speed_km_per_s": 3.8, "median_lifetime_ps": 7.8, "percent_of_heat_capacity_that_carries_half_the_heat": 0.58}, "frequency_below_which_heat_is_carried_cm-1": {"50%": 83, "90%": 248}, "percent_of_heat_by_frequency_cm-1": {"0 to 50": 20, "50 to 100": 43, "100 to 150": 11, "150 to 200": 8, "200 to 250": 8, "250 to 300": 4, "300 to 350": 2, "over 350": 4}, "percent_of_heat_by_branch": {"1": 19, "2": 26, "3": 19, "4": 6, "5": 2, "6": 2, "7 to 84": 26}, "modes_that_carry_the_most_heat": [{"branch": 2, "at": "q = (0, 1/13, 0)", "equivalent_wavevectors": 2, "frequency_cm-1": 31, "speed_km_per_s": 3.7, "lifetime_ps": 160, "percent_of_heat": 6.0}, {"branch": 1, "at": "q = (0, 0, 1/5)", "equivalent_wavevectors": 2, "frequency_cm-1": 26, "speed_km_per_s": 3.6, "lifetime_ps": 180, "percent_of_heat": 5.0}, {"branch": 3, "at": "q = (1/5, 0, 0)", "equivalent_wavevectors": 2, "frequency_cm-1": 63, "speed_km_per_s": 8.3, "lifetime_ps": 29, "percent_of_heat": 4.5}, {"branch": 3, "at": "q = (0, 0, 1/5)", "equivalent_wavevectors": 2, "frequency_cm-1": 64, "speed_km_per_s": 8.5, "lifetime_ps": 18, "percent_of_heat": 3.0}, {"branch": 3, "at": "q = (0, 1/13, 1/5)", "equivalent_wavevectors": 4, "frequency_cm-1": 83, "speed_km_per_s": 7.2, "lifetime_ps": 12, "percent_of_heat": 2.8}, {"branch": 2, "at": "q = (1/5, 1/13, 1/5)", "equivalent_wavevectors": 8, "frequency_cm-1": 62, "speed_km_per_s": 4.6, "lifetime_ps": 18, "percent_of_heat": 2.8}, {"branch": 2, "at": "q = (1/5, 0, 1/5)", "equivalent_wavevectors": 4, "frequency_cm-1": 54, "speed_km_per_s": 5.0, "lifetime_ps": 27, "percent_of_heat": 2.6}, {"branch": 4, "at": "q = (1/5, 0, 1/5)", "equivalent_wavevectors": 4, "frequency_cm-1": 86, "speed_km_per_s": 8.1, "lifetime_ps": 9.9, "percent_of_heat": 2.5}], "heat_capacity_weighted_anharmonic_linewidth_percent_of_frequency": 1.9, "cubic_forces_at_classical_thermal_displacements_percent_of_harmonic": 13, "four_phonon_percent_of_heat_carrying_phonons_scattering": 6, "tunnelling_percent_of_conductivity": 6}, "ground_state": {"method": "r²SCAN", "program": "dft", "energy_above_hull_meV_per_atom": 0, "magnetic_order": "none"}, "notes_on_the_results": {"notes": ["The conductivity would be 7% higher without four-phonon scattering, and 1% lower in the relaxation-time approximation.", "Our own correction for the longest sound waves, which phono3py's mesh samples poorly, gives 16% of the conductivity.", "The grains' walls are taken to scatter every phonon. The conductivity in grains includes 0.49 W/(m K) of tunnelling, which was calculated again with the walls' scattering added to the modes' widths. The values by axis within one grain include tunnelling.", "Tunnelling isn't calculated again for the mean values without four-phonon scattering and with one isotope of each element, but is held at 0.48 W/(m K).", "By the fitted force constants, the lowest optical mode at Γ is 93 cm⁻¹, moving the atoms mostly along b, with 82% of its kinetic energy on Ga and 18% on O (13% on O1); and the lowest mode of the waves that double the cell, at q = (1/2, 0, 0), is 58 cm⁻¹, moving the atoms mostly along b, with 49% of its kinetic energy on Ga, 35% on O (10% on O1) and 12% on Mg. A mode can be low because its atoms are heavy, so these shares needn't show which atom is held most loosely.", "A separate calculation of its harmonic spectrum, by frozen waves, found no imaginary mode at its own wavevectors."]}, "run_times": {"this_property": ["Drawing of randomly displaced supercells: 3 s on 4 vCPUs (Intel Xeon).", "r²SCAN single point, 54 runs: from 7 s (84 atoms, 2×2×2 k-mesh) to 33 s (140 atoms, 2×2×2 k-mesh) on 16 vCPUs, summing to 13 min.", "r²SCAN DFPT permittivity and Born charges with their ground state (28 atoms, 32 k-points, further k-points of its own for the field's response): 18 s on 16 vCPUs (AMD EPYC).", "phono3py and FourPhonon, phonon Boltzmann transport with three-phonon scattering and randomly sampled four-phonon processes, after a fit of force constants to given forces (28 atoms, 325 three-phonon q-points): 8.0 min on 16 vCPUs (Intel Xeon).", "Together these used 5.7 vCPU-hours."]}}